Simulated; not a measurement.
{"formula": "C14H13NOS", "space_group": "P2_1", "property": "band gap", "method": {"name": "HSE06, without phonons or spin–orbit coupling, but for the values that name the coupling", "program": "dft", "known_error": "In our tests on crystals of molecules or rare-gas atoms, HSE06's gap was 2 to 4.6 eV narrower than our G₀W₀'s and 3.8 narrower than one measured band gap, though 0.3 above one edge of absorption."}, "notes": ["HSE06's band edges were sought on its k-mesh, at points where the ground state's bands lie at or near their edges, and where its own levels pointed to a narrower gap. So a place that symmetry doesn't fix is usually taken from those bands, and is only rough.", "Coordinates of k are in the reciprocal axes of the conventional cell."], "structure": {"cell": {"a": 9.81, "b": 5.85, "c": 9.761, "beta": 103.84}, "sites": [["C", "2a", 0.0505, 0.0113, 0.1845], ["C", "2a", 0.0591, 0.5359, 0.7343], ["C", "2a", 0.0959, 0.1373, 0.0836], ["C", "2a", 0.1013, 0.6483, 0.3118], ["C", "2a", 0.2048, 0.0062, 0.0487], ["C", "2a", 0.2254, 0.6118, 0.4351], ["C", "2a", 0.2212, 0.81, 0.1272], ["C", "2a", 0.2689, 0.7828, 0.5356], ["C", "2a", 0.2964, 0.4037, 0.4497], ["C", "2a", 0.3038, 1, 0.9546], ["C", "2a", 0.3282, 0.6552, 0.0934], ["C", "2a", 0.3794, 0.7431, 0.6513], ["C", "2a", 0.4077, 0.3643, 0.5661], ["C", "2a", 0.4481, 0.533, 0.6678], ["H", "2a", 0.0386, 0.6766, 0.6581], ["H", "2a", 0.0534, 0.2993, 0.0404], ["H", "2a", 0.0716, 0.4852, 0.2584], ["H", "2a", 0.1646, 0.5587, 0.8017], ["H", "2a", 0.2137, 0.9449, 0.5247], ["H", "2a", 0.2505, 0.0036, 0.8423], ["H", "2a", 0.2638, 0.2713, 0.3704], ["H", "2a", 0.2865, 0.4889, 0.0507], ["H", "2a", 0.3834, 0.1355, 0.9749], ["H", "2a", 0.4116, 0.8746, 0.7303], ["H", "2a", 0.4181, 0.6221, 0.1827], ["H", "2a", 0.4623, 0.2017, 0.5759], ["H", "2a", 0.4664, 0.0038, 0.2405], ["O", "2a", 0.3754, 0.7814, 0.9866], ["N", "2a", 0.1279, 0.8134, 0.2105], ["S", "2a", 0.0543, 0.266, 0.6374]], "relaxed_in": "r²SCAN+rVV10", "starting_structure": "a measured one from the Crystallography Open Database"}, "values": {"band_gap_eV": 4.25, "gap_type": "indirect", "valence_top_at": "zone-boundary point k = (0.5, 0, −0.5)", "conduction_bottom_at": "zone-boundary point k = (0, 0.5, 0)", "least_direct_gap_eV": 4.36, "least_direct_gap_at": "near k = (0.25, 0.4, −0.44)", "band_gap_with_spin_orbit_eV": 4.25}, "ground_state": {"method": "r²SCAN+rVV10", "program": "dft", "energy_above_hull_meV_per_atom": 230, "band_gap_eV": 3.39, "magnetic_order": "none"}, "notes_on_the_results": {"notes": ["Spin–orbit coupling doesn't change the gap in r²SCAN on this structure, and so is taken not to change HSE06's."]}, "run_times": {"this_property": ["HSE06 single point with band energies (60 atoms, 12 k-points, bands at 7 k-points): 90 s on 16 vCPUs (Intel Xeon).", "r²SCAN single point, 2 runs (60 atoms): 17 s (16 k-points) and 34 s (72 k-points) on 16 vCPUs (Intel Xeon).", "r²SCAN single point with band energies, 2 runs (60 atoms, 16 k-points): 47 s (bands at 51 k-points) and 54 s (bands at 73 k-points) on 16 vCPUs (Intel Xeon).", "r²SCAN+SOC single point with band energies (60 atoms, 16 k-points, with a search for the band edges over many further k-points): 5.3 min on 16 vCPUs (Intel Xeon).", "Together these used 2.5 vCPU-hours.", "Of these, the runs added for a study of the band edges with spin–orbit coupling (methods run: r²SCAN, r²SCAN+SOC) used 2.1 vCPU-hours.", "A calculation may also rest on runs that weren't added for it."]}}